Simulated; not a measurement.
{"formula": "Ni6GaSn", "space_group": "P-6m2", "property": "orbital make-up of the electronic states", "method": {"name": "r²SCAN, with Löwdin's projections of the states", "program": "our DFT code", "known_error": "In our tests on 61 crystals, our DFT code and VASP agreed within 0.05 eV on a centre and 1 point on a share nine times in ten, but another choice of orbitals often changes a share by 10 to 60% of itself, and typically moves a centre by 0.1 eV, or by 0.3 for an early metal's d and 0.7 for a metal's p."}, "notes": ["Our DFT code projects the states on free atoms' orbitals, made orthogonal by Löwdin's method, and our own script averages over energy, so counts and shares are approximate.", "A shell's centre is the mean energy of the middle 80% of its filled states, over all its element's atoms, and its marks are the means around their 10% and 90% points. Its count includes its share of the bonds, so a formally empty shell has one too.", "Energies are from the Fermi level, and states are counted down to −12 eV, or −17 for Ga 4s, Ga 4p, Sn 5s and Sn 5p. A shell may have gaps between its marks, so its centre is a mean and needn't be a level. Weight in a distant band can pull a mark far out, and the centre too.", "Densities of states are of both spins, and are converged to about 5%, except beside narrow peaks and in dips. Those at the Fermi level are averaged over about 0.1 eV, so beside a steep edge they take in its tail.", "The rest of the states lies in shells that aren't named, such as most elements' outer s, or in no orbital, as between the atoms. Most metals' empty p shells aren't projected on, so their neighbours' counts and shares take in part of that weight.", "These states are calculated without spin–orbit coupling, which would split Sn 5p."], "caution": "The crystal's structure or ground state is in some doubt; see the notes after the results.", "structure": {"cell": {"a": 5.156, "c": 4.118}, "sites": [["Ni", "3j", 0.5081, 0.4919, 0], ["Ni", "3k", 0.8314, 0.1686, 0.5], ["Ga", "1a", 0, 0, 0], ["Sn", "1d", "1/3", "2/3", 0.5]], "relaxed_in": "r²SCAN", "starting_structure": "a calculated one from the Open Quantum Materials Database"}, "values": {"filled_shells": {"Ni 3d": {"electrons_per_atom": 8.9, "centre_eV": -1.9, "lower_mark_eV": -3.7, "upper_mark_eV": -0.6}, "Ga 4s": {"electrons_per_atom": 1.3, "centre_eV": -7.37, "lower_mark_eV": -9.5, "upper_mark_eV": -3.4}, "Ga 4p": {"electrons_per_atom": 2.6, "centre_eV": -4.04, "lower_mark_eV": -7.5, "upper_mark_eV": -1.5}, "Sn 5s": {"electrons_per_atom": 1.4, "centre_eV": -8.82, "lower_mark_eV": -10.8, "upper_mark_eV": -3.7}, "Sn 5p": {"electrons_per_atom": 3.0, "centre_eV": -4.58, "lower_mark_eV": -7.4, "upper_mark_eV": -1.9}}, "states_at_the_fermi_level_per_eV_per_atom": 0.59, "mean_states_per_eV_per_atom_in_ranges_from_the_fermi_level": {"−1.5 to 0 eV": 2.01, "−0.3 to 0 eV": 0.84, "0 to 0.3 eV": 0.54, "0 to 1.5 eV": 0.45}, "shares_at_the_fermi_level_percent": {"Ni 3d": 87, "Sn 5p": 3, "Ga 4p": 3, "Ga 4s": 1, "Sn 5s": 1, "the rest": 5}, "states_at_the_fermi_level_per_eV_per_atom_of_its_element": {"Ni 3d": 0.68, "Ga 4s": 0.029, "Ga 4p": 0.14, "Sn 5s": 0.027, "Sn 5p": 0.15}}, "ground_state": {"method": "r²SCAN", "program": "our DFT code", "energy_above_hull_meV_per_atom": 30, "magnetic_order": "antiferromagnetic"}, "notes_on_the_results": {"notes": ["Within 1.5 eV of the Fermi level the density of states, per eV and atom and averaged over about 0.1 eV, is highest (3.17) at −1.00 eV. It stays above half of that from −1.53 to −0.58 eV, which reaches beyond those 1.5 eV. Within 1.5 eV of the Fermi level it is lowest (0.34) at +1.30 eV.", "The remaining notes are on the crystal's structure and ground state.", "Another structure of this formula, one built by analogy with a form of Ni₆GaSi, in space group P4/mmm, lies 21 meV per atom below the crystal.", "Only some starts reach its moments, and DFT often gives such a metal moments that the real one lacks, so this one's may not be real."]}, "run_times": {"this_property": ["Our DFT code, r²SCAN single point with density of states (16 atoms, 252 k-points, 1,664-point k-mesh for the density of states, spin-polarised): 2.4 min on 16 vCPUs (AMD EPYC)."]}}